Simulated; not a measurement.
{"fragment": "Co(CO)", "formula": "CoCO", "face": "CoSi₂(111)", "about": "Part of a network of reactions for the thermal atomic layer deposition of CoSi2 on itself. The slab was cut from the crystal at rev-vdW-DF2's lattice (a = 5.349 Å), and is 10.7 Å thick, with its lowest 50% of atoms held and Si outermost. In rev-vdW-DF2 it had the lowest surface energy of 18 endings of 9 low-index faces that aren't polar, each in its smallest cell, at chemical potentials midway between those of the film's equilibria with its two neighbouring solids. In rev-vdW-DF2's tests of this slab with Cl, CO and an adatom, a finer k-mesh than the energies' moved an energy of adsorption by up to 0.02 eV (1.6%), a wider cell (where the site was the same) by 0.01 eV (1.2%), and more held layers by 0.09 eV (7.5%), where the percentages are of those energies' mean size.", "method": "Plane-wave PAW DFT. rev-vdW-DF2 made the structures and vibrations, from starts that learned potentials proposed, and r²SCAN+rVV10, optB88-vdW and RPBE are single points on those structures. optB88-vdW is close kin to rev-vdW-DF2, so their agreement shows little, and RPBE has no dispersion, so it binds large fragments too weakly. A star marks what is adsorbed. Each fragment is alone in its cell on a clean face, where a film that grows is crowded and rough. Energies are electronic, with no zero-point energy unless they say so. The slab is Co36Si72, with its lowest 54 atoms held, in a cell of 1.12 nm² by 27.5 Å, with a dipole correction. Its k-mesh is 2×2 shifted for structures and 3×3 shifted for energies, which are extrapolated from a Gaussian smearing of 0.2 eV. Each energy had a search for lower electronic states. rev-vdW-DF2's also tested for a magnet, and the other methods have spin only where it found one. Free molecules and solids were relaxed in rev-vdW-DF2 too, in cells and meshes of their own, and each method has one cutoff for them and the slab. Atoms count as bonded within 1.22 times the sum of their covalent radii plus 0.1 Å, and hollows of different stacking aren't told apart. Wavenumbers are with the slab held still, so by the reduced mass the stretch of a bond to one of its atoms is too low, by up to about half where that atom is much the lighter.", "search": "The learned potential PET-MAD relaxed 112 starts, which were made by docking it at random sites. It then tried 64 changes to the lowest. Another learned potential relaxed 144 more starts. DFT relaxed 2 of the proposed structures.", "known_errors": ["Against 9 binding energies of H, O and small molecules on Ru, Rh and Ir, derived from measurements, the mean absolute error was 0.33 eV (29% of the mean size) in rev-vdW-DF2, 0.49 (43%) in r²SCAN+rVV10, 0.33 (29%) in optB88-vdW and 0.29 (25%) in RPBE. In rev-vdW-DF2, all of them were too strong. RPBE's error is mostly that of NH₃ and two alkanes, which it binds too weakly or not at all. In rev-vdW-DF2, 7 differences between them of over 0.2 eV (0.61 on average) were 25% off, and 100% had the right sign. So rev-vdW-DF2 missed our pass mark (0.2 eV and 25%, with differences under 50% off and 85% right in sign). Trends between faces are barely tested. No measured case had a halogen, a precursor or a large ligand, or was on Mo or a compound.", "In all 26 whole reactions that were checked against tabulated enthalpies (of metal halides, carbonyls and RuO₄), all four methods put the way from the gaseous precursor to the film too far uphill, by a mean 1.6 to 1.9 eV a molecule (47% to 57% of the mean size). Their spread doesn't show this error, and how it's shared among the steps is unknown.", "A random 75 early fragments were searched again, about three times as hard and from another seed. In rev-vdW-DF2 that found a state over 0.1 eV lower (3% of a mean formation energy) in 6 of them, by at most 0.8 eV. The larger ones among them had had about 50 to 65 starts on PET-MAD, where later ones have 112."], "formation_energy_eV": {"reaction": "Co(solid) + CH4(g) + H2O(g) → Co(CO)* + 3 H2(g)", "rev-vdW-DF2": 0.5, "r²SCAN+rVV10": 0.84, "optB88-vdW": 0.44, "RPBE": 0.65, "range": "0.40 eV, 66% of their mean size (0.40 eV without RPBE)", "signs": "agree"}, "in_rev-vdW-DF2": {"bonded": "Co to 3 Co and 4 Si", "bonds_to_the_slab_Å": {"Co1–Si(s)": [2.29, 2.29, 2.29, 2.31], "Co1–Co(s)": [2.6, 2.6, 2.61]}, "own_bonds_Å": {"Co1–C2": 1.75, "C2–O3": 1.16}, "bader_charge_e": -0.27, "bader_charges_e": {"Co1": -0.06, "C2": 0.89, "O3": -1.11}, "work_function_eV": {"clean": 5.15, "with_it": 5.36}, "d_band_centre_of_the_bonded_atoms_when_clean_eV": -1.26, "largest_move_of_a_slab_atom_Å": 0.15, "wavenumbers_cm-1": "44 48 186 204 205 422 423 523 1993", "poses_and_their_eV_above_it_on_the_structures_mesh": [["Co to 3 Co and 4 Si", 0.0], ["Co to 3 Co and 4 Si; C to 1 Co", 0.69]], "structure_Å": "Co1 0.00 0.00 0.76; C2 0.03 -0.02 2.51; O3 0.05 -0.04 3.67; Si(s) 0.00 0.00 -1.55; Co(s) -1.88 -1.09 -0.68; Co(s) 0.00 2.17 -0.68; Co(s) 1.88 -1.09 -0.68; Si(s) 1.91 1.11 0.15; Si(s) -1.91 1.11 0.15; Si(s) 0.00 -2.21 0.14"}, "run_times": ["a search for a fragment's poses with the learned potential PET-MAD (111 atoms): 803 s on 16 vCPUs (AMD EPYC).", "relaxations with a learned potential, and not DFT (111 atoms): 30 s on one shared H100.", "rev-vdW-DF2 relaxation of a slab, 3 runs (108 to 111 atoms): 32 to 176 s each on 16 vCPUs (AMD EPYC).", "rev-vdW-DF2 single point on a slab, with a search for lower electronic states, 3 runs (108 to 111 atoms): 19 to 328 s each on 16 vCPUs (AMD EPYC).", "r²SCAN+rVV10 single point on a slab, with a search for lower electronic states, 2 runs (108 to 111 atoms): 115 to 195 s each on 16 vCPUs (AMD EPYC).", "optB88-vdW single point on a slab, with a search for lower electronic states, 2 runs (108 to 111 atoms): 45 to 71 s each on 16 vCPUs (AMD EPYC).", "RPBE single point on a slab, with a search for lower electronic states, 2 runs (108 to 111 atoms): 34 to 62 s each on 16 vCPUs (AMD EPYC).", "rev-vdW-DF2 force constants of an adsorbate by finite differences in the DFT code (111 atoms): 443 s on 16 vCPUs (AMD EPYC)."]}